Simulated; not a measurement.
{"formula": "Ca(OH)2", "space_group": "P-3m1", "property": "relaxed structure and ground state", "method": {"name": "LDA", "program": "dft", "in_general": "The crystal is relaxed with density functional theory in a plane-wave PAW code, using LDA, the local density approximation, with spin. DFT starts from a learned potential's guess (PET-MAD or PET-OMat) where that lies near the starting structure, and from the starting structure too where the guess goes far. A few collinear magnetic orders are tried wherever a moment survives, and the relaxation keeps the starting symmetry unless such an order lowers it. All this is at 0 K, for perfectly ordered crystals, without zero-point energy, spin–orbit coupling, a Hubbard U or long-range dispersion forces.", "caveats": ["Its PAW files were made for PBE, and in tests two programs' LDA formation energies typically differed by 0.01 eV per atom, and by 0.02 in oxides."]}, "structure": {"cell": {"a": 3.498, "c": 4.617}, "sites": [["Ca", "1a", 0, 0, 0], ["O", "2d", "1/3", "2/3", 0.2461], ["H", "2d", "1/3", "2/3", 0.4579]], "relaxed_in": "LDA", "starting_structure": "a measured one from the Crystallography Open Database", "before_relaxation": {"space_group": "P-3m1", "cell": {"a": 3.589, "c": 4.911}, "sites": [["Ca", "1a", 0, 0, 0], ["O", "2d", "1/3", "2/3", 0.2341], ["H", "2d", "1/3", "2/3", 0.4285]]}}, "values": {"volume_Å3_per_atom": 9.79, "density_g_per_cm3": 2.51, "formation_energy_eV_per_atom": -2.16, "band_gap_eV": 4.35, "least_direct_gap_eV": 4.35, "magnetic_order": "none"}, "measured": ["Measured at an unlisted temperature: a = 3.589 Å and c = 4.911 Å (Acta Crystallographica B 49, 812, 1993; COD 1001769). The relaxed volume is 10.7% smaller. In the measured cell, the relaxed fractional coordinates put every atom but H within 0.06 Å of its measured place, and every H within 0.15 Å. A measured place of H is often rough, above all where it was found with X-rays, which hardly see H and put it too near the atom that it is bonded to."], "notes_on_the_results": {"notes": ["Relaxed Ca(OH)₂: space group P-3m1, 5 atoms in the primitive cell, 9.79 Å³ per atom, 2.51 g/cm³", "Neighbours: Ca has 6 O at 2.32 Å [CaO₆ octahedron, angles 82 to 98°]. O has 1 H at 0.98 Å and 3 Ca at 2.32 Å. H has 1 O at 0.98 Å, and faces 3 O at 2.44 Å (O–H···O 124°). The shortest Ca–Ca distance is 3.50 Å.", "The strongest bonds, judged by their lengths, form layers, and the shortest contact between those is H–H at 2.06 Å. Between atoms other than H it is O–O at 3.09 Å.", "Formation energy: −2.160 eV per atom, from fcc Ca (space group Fm-3m), O₂ molecules and H₂ molecules.", "Magnetism: no moments survive from a start with parallel spins.", "Band gap (LDA): 4.35 eV, direct, at Γ."]}, "run_times": {"this_calculation": ["LDA single point (5 atoms, 240 k-points, spin-polarised): 2 s on 4 vCPUs (Intel Xeon).", "LDA relaxation, 2 runs (5 atoms): 2 s (864 k-points, 2 steps) and 5 s (240 k-points, 10 steps) on 4 vCPUs (Intel Xeon).", "LDA single point with band energies, 2 runs (5 atoms, 240 k-points): 1 s (bands at 3 k-points) and 2 s (bands at 131 k-points) on 4 vCPUs (Intel Xeon).", "Together these used 48 vCPU-seconds."]}}